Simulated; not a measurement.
{"property": "capture of carriers at a defect's level", "host": "monoclinic HfO₂", "formula": "HfO2", "space_group": "P2_1/c", "defect": "La on a site of Hf next to Sr on a site of Hf", "symbol": "La_Hf–Sr_Hf", "level": "(0/-1)", "series": ["Capture at the levels of La_Hf–Sr_Hf in monoclinic HfO₂", "Capture at the (0/-1) level of La_Hf in monoclinic HfO₂, alone and with a neighbouring defect", "Capture at the (0/-1) level of Sr_Hf in monoclinic HfO₂, alone and with a neighbouring defect"], "method": "Every value is calculated by DFT, and not measured, in our plane-wave PAW DFT code. Each is under its method's name: the screened hybrid HSE06; DD-r²SCAN, which is r²SCAN with a share of 1/ε∞ = 0.22 of unscreened exact exchange; the middle-range hybrid HISS; or plain r²SCAN, whose gap is too narrow. The cell has 144 sites, on r²SCAN's lattice, with one mean-value k-point and smooth cutoffs centred on 510 eV (HSE06 and HISS) and 540 eV (DD-r²SCAN and r²SCAN). Each charge's start came from a search of many sites, shapes and spins in r²SCAN and HSE06, on an earlier build. HSE06 relaxed those starts. To find two states that a downhill path joins, one charge's structure is then given the other charge and relaxed. Each method relaxed both states at those spins, and followed each along the line through the minima, with closed shells kept unpolarised. Lower electronic states were searched for at both minima's structures, and not at the other points. The points take a looser SCF tolerance than the default, which moved a test's energy by under 0.2 meV. Where the carrier leaves its orbital on the defect, the difference of the two curves is extended as a straight line. Levels have Kumagai and Oba's correction (Phys. Rev. B 89, 195205), and count from that method's own band edges. The ions beyond the cell are added, as a second vibration that a point charge displaces, to the relaxation energies, Huang–Rhys factors, light, barriers and cross-sections. Cross-sections follow Alkauskas, Yan and Van de Walle (Phys. Rev. B 90, 075202), on each method's anharmonic curves. All take HSE06's electron–phonon coupling with the bands within 26 meV of the edge, uncorrected for the cell's charge, and a point charge's Sommerfeld factor at HSE06's harmonic mean mass. That analysis is by our own code. There is no spin–orbit coupling, dispersion term, vibrational entropy or narrowing of the gap by vibrations.", "lab_check": {"result": "This kind missed most of the marks that were set before it was compared with measurements. Only its levels passed. The figures are HSE06's, mostly for Si, Ge and GaN, and no gate oxide or silicon nitride was checked.", "levels": "Passed in HSE06 and DD-r²SCAN, and missed in the other two. 55 of 57 were found, and missed by 0.13 eV on average (10% of the gap), and by up to 0.67. DD-r²SCAN's missed by 0.13, HISS's by 0.18 and r²SCAN's by 0.28. Differences within a host missed by 0.14 eV, which is 90% of their mean size, though those over 0.2 eV had the right sign in 93% of pairs. The only three in oxides (Ga₂O₃ and ZnO) were all about 0.4 eV too shallow (34 to 71% of their depth). HSE06's gaps of GaN and AlN are 8% too narrow, and the other hybrids' 5 to 16% too wide. Oxides' gaps may be further off.", "relaxation_energies": "Missed. 20 were too large by 0.17 eV on average (53% of the measured mean), as an offset and not a factor, and the other hybrids' were larger still. In GaN about 0.07 eV of that comes from how the measured ones are defined. Changes within a host were good to 28%, and those over 0.1 eV had the right sign in 96% of pairs. Ten phonon energies were 37% too low, largely as they leave out the ions beyond the cell.", "light": "Missed. All 16 energies were too low, by 0.45 eV on average (17%; DD-r²SCAN's missed by 12% and HISS's by 11%) and by up to 1.3 in ZnO, though changes over 0.2 eV within a host all had the right sign. Ten widths in GaN were within 11% on average, but their order was unreliable.", "cross_sections": "Missed badly. 30 of 44 got a value. The 16 that release under three times their relaxation energy were off by a median factor of 10, and by up to 10⁵. The other 14 were off by a median factor of about 6,000, and by up to 10¹⁰ or more, nearly all too low, as were all 7 at attractive centres.", "barriers": "Missed. The cross-sections' own had a value for only 11, which missed by 0.02 eV on average, or as much as their size. Of the 16 classical barriers on the curves, 8 were under 0.1 eV, and the rest were 0.12 to 2.3 eV. So a high barrier or a small cross-section here doesn't show that the real capture is slow."}, "known_error": "A random sample, of 69 levels of 25 defects, was repeated in HSE06 in a cell about twice as large, at one k-point. In gaps over 2 eV the levels moved by 0.3% of the gap on average, the relaxation energies by 1.5% of their mean and the barriers by 5% of theirs. In narrower gaps those were 1.3%, 7% and 27%, the last mostly in a few cases. Cross-sections typically moved under twofold, but at worst by over 10⁵ (in Ge). By the later, fuller set of those repeats, about one in nine distances between the minima, and one in seven Huang–Rhys factors, moved by 10% or more. Searching 26 crossings in all coordinates changed their barriers by about 20% of their mean, and lowered 5 by over 0.1 eV. In a small cell, VASP's HSE06 repeated 172 sums of the two relaxation energies to 0.3% of their mean in the wider gaps, and to 0.5% in the narrower. In one more it ended in another electronic state, and was 55% higher. A barrier that rests on an extended curve is rough. Searching 61 defects again, with three times the random moves, found a lower state at 7 of their 183 stable charges (4%).", "definitions": "Q is the mass-weighted distance along the straight line from the higher charge's minimum (x = 0) to the lower's (x = 1). A charge's relaxation energy is its energy at the other's structure above its own minimum. Its phonon energy is from the cell's curvature along Q about that minimum, and its Huang–Rhys factor counts the phonons in its relaxation. A barrier on the curves is the least classical energy at which the two states meet, with the carrier at its band's edge. Tunnelling or a crossing off the line can make a real activation energy far lower, and a repulsive centre's field adds to it. Marcus's is (released − λ)²/4λ, for the mean relaxation energy λ, where the two are within twofold. A capture is inverted if it releases more than the final charge's relaxation energy. Light's energies are vertical ones, between the level and that band's edge. They're given where they lie in the gap and both charges keep the carrier on the defect, and don't show that it glows. A width is at half height, for a Gaussian. It takes one vibration along the line for all those in the cell, and so is narrower than they would give wherever soft and stiff ones both take part. A cross-section is for direct capture by many phonons alone, into one final structure, and is the coefficient over √(3kT/m), with the density-of-states mass. It leaves out capture through excited or hydrogen-like states, other vibrations, Auger capture and light, so a real one can be far larger. The carrier is taken to be in its band, though many oxides trap holes by themselves. A host's atom between the sites, with an empty site beside it, has sometimes just swung aside by about 1 Å, with its bonds whole. A small v is a vacancy.", "notes_with_values_in_HSE06_unless_they_name_another_method": ["In this host HSE06 traps a hole with no defect, about 0.11 eV from its band's edge. So a defect binds one only by as much as its level is deeper than that.", "Some of these results are doubtful; see the notes after them."], "band_gap_eV": {"HSE06": 5.72, "DD-r²SCAN": 6.58, "HISS": 6.58, "r²SCAN": 4.59}, "level_above_valence_band_eV": {"HSE06": 0.93, "DD-r²SCAN": 1.33, "HISS": 1.38, "r²SCAN": 0.26}, "distance_between_the_minima_u½Å": {"HSE06": 3.39, "DD-r²SCAN": 3.41, "HISS": 3.45, "r²SCAN": 2.74}, "longest_move_of_an_atom_Å": {"HSE06": 0.16, "DD-r²SCAN": 0.17, "HISS": 0.17, "r²SCAN": 0.14}, "part_of_each_relaxation_energy_from_ions_beyond_the_cell_eV": 0.28, "states": [{"charge": 0, "net_spin_μB": 1, "structure_in_HSE06": "One O lies between the sites, with 1 O at 1.31 Å, 2 Hf at 2.26 to 2.75 Å and 1 La at 2.77 Å. One Sr lies 0.31 Å from a 7-fold site of Hf, with 8 O at 2.25 to 3.04 Å. One La lies on a 7-fold site of Hf, with 8 O at 2.21 to 2.77 Å. A 3-fold site of O is empty, 1.67 Å from the O, 3.66 Å from the Sr and 1.84 Å from the La.", "relaxation_is_a_rough_one_from_an_extended_curve_in": "HSE06, DD-r²SCAN and r²SCAN", "relaxation_energy_eV": {"HSE06": 1.14, "DD-r²SCAN": 1.26, "HISS": 1.4, "r²SCAN": 0.65}, "phonon_energy_meV": {"HSE06": 28, "DD-r²SCAN": 29, "HISS": 30, "r²SCAN": 21}, "Huang_Rhys_factor": {"HSE06": 34.0, "DD-r²SCAN": 37.0, "HISS": 40.0, "r²SCAN": 21.0}}, {"charge": -1, "net_spin_μB": 0, "structure_in_HSE06": "One O lies between the sites, with 1 O at 1.45 Å, 2 Hf at 2.14 to 2.62 Å and 1 La at 2.63 Å. One Sr lies on a 7-fold site of Hf, with 8 O at 2.26 to 3.10 Å. One La lies 0.32 Å from a 7-fold site of Hf, with 8 O at 2.23 to 2.66 Å. A 3-fold site of O is empty, 1.59 Å from the O, 3.66 Å from the Sr and 1.78 Å from the La.", "relaxation_energy_eV": {"HSE06": 1.4, "DD-r²SCAN": 1.46, "HISS": 1.54, "r²SCAN": 1.01}, "phonon_energy_meV": {"HSE06": 28, "DD-r²SCAN": 29, "HISS": 29, "r²SCAN": 28}, "Huang_Rhys_factor": {"HSE06": 43.0, "DD-r²SCAN": 45.0, "HISS": 46.0, "r²SCAN": 29.0}}], "electron_capture": {"reaction": "La_Hf–Sr_Hf(0) + e⁻ → La_Hf–Sr_Hf(-1)", "centre": "neutral", "energy_released_eV": {"HSE06": 4.79, "DD-r²SCAN": 5.25, "HISS": 5.2, "r²SCAN": 4.32}, "barrier_on_the_curves_eV": {"DD-r²SCAN": "over 2.5"}, "Marcus's_barrier_eV": {"HSE06": 2.43, "DD-r²SCAN": "over 2.5", "HISS": 2.36, "r²SCAN": "over 2.5"}, "emitted_light_eV": {"HSE06": 3.38, "DD-r²SCAN": 3.79, "HISS": 3.66, "r²SCAN": 3.32}, "its_width_at_0_K_eV": {"HSE06": 0.56, "DD-r²SCAN": 0.57, "HISS": 0.58, "r²SCAN": 0.53}, "doubts_on_the_cross_section": "In HSE06 the capture releases over three times its relaxation energy, where one vibration gives far too little, and other routes usually take over.", "direct_multiphonon_cross_section_at_300_K_cm²": {"HSE06": "under 1e-24", "DD-r²SCAN": "under 1e-24", "HISS": "under 1e-24", "r²SCAN": "under 1e-24"}, "in_HSE06": {"coupling_eV_per_u½Å": 0.0093, "coupling_taken_at": "La_Hf–Sr_Hf(0)", "Sommerfeld_factor_at_300_K": 1.0}}, "hole_capture": {"reaction": "La_Hf–Sr_Hf(-1) + h⁺ → La_Hf–Sr_Hf(0)", "centre": "attractive", "energy_released_eV": {"HSE06": 0.93, "DD-r²SCAN": 1.33, "HISS": 1.38, "r²SCAN": 0.26}, "barrier_rests_on_an_extended_curve_in": "HSE06, DD-r²SCAN and r²SCAN", "barrier_on_the_curves_eV": {"HSE06": 0.01, "DD-r²SCAN": 0.0, "HISS": 0.0, "r²SCAN": 0.06}, "Marcus's_barrier_eV": {"HSE06": 0.02, "DD-r²SCAN": 0.0, "HISS": 0.0, "r²SCAN": 0.1}, "absorbed_light_that_frees_the_carrier_eV": {"HSE06": 2.34, "DD-r²SCAN": 2.79, "HISS": 2.92, "r²SCAN": 1.27}, "doubts_on_the_cross_section": "A value over 1.4e-14 cm² passes what s-wave scattering allows at 300 K, so it only shows that the capture is very fast.", "direct_multiphonon_cross_section_at_300_K_cm²": {"HSE06": 2.1e-14, "DD-r²SCAN": 3e-14, "HISS": 3.1e-14, "r²SCAN": 2.5e-15}, "its_range_among_the_hybrids_in_decades": 0.2, "in_HSE06": {"coupling_eV_per_u½Å": 0.0069, "coupling_taken_at": "La_Hf–Sr_Hf(0)", "Sommerfeld_factor_at_300_K": 15.0, "coefficient_at_300_K_cm³_per_s": 1.4e-07, "cross_section_cm²": {"150 K": 4.5e-14, "450 K": 1.3e-14}, "its_activation_energy_near_300_K_eV": -0.03}}, "agreement_between_methods": {"the_level_lies": {"in the gap's lower half": "HSE06, DD-r²SCAN, HISS and r²SCAN"}, "the_lower_barrier_on_the_curves_is": {"the hole's": "HSE06, DD-r²SCAN, HISS and r²SCAN"}, "the_electron's_capture_is": {"inverted": "HSE06, DD-r²SCAN, HISS and r²SCAN"}, "the_hole's_capture_is": {"not inverted": "HSE06, HISS and r²SCAN", "inverted": "DD-r²SCAN"}, "range_of_λ_among_the_hybrids_as_percent_of_its_mean": 15}, "atoms_in_HSE06": {"orbital_that_takes_the_carrier": "By Löwdin's projections at x = 0.5 and one k-point, which can make like atoms differ, it has 45% on O1 (mostly p) and 31% on O2 (mostly p), and 3% on the half of the atoms that is furthest from the defect.", "bonds_and_near_distances_that_change_most_Å_from_0_to_-1": ["O1–O2 1.306 → 1.445", "O1–La1 2.766 → 2.631", "Hf3–O1 2.750 → 2.623", "Hf1–O1 2.258 → 2.135", "Hf1–O2 2.217 → 2.114", "Hf4–O2 2.294 → 2.194"], "columns": "atom | place at x = 0, in Å from the defect's middle | move to x = 1, in Å | moments at x = 0 and 1, in μB | Bader charges likewise", "nearest_atoms": ["O1 | 0.27 -0.98 0.98 | 0.01 0.11 0.10 | 0.49 0.00 | -0.36 -0.71", "Sr1 | -0.31 -1.15 -2.21 | -0.02 -0.02 0.03 | 0.01 0.00 | 1.60 1.59", "O2 | 0.38 -1.96 0.12 | -0.08 0.04 -0.04 | 0.38 0.00 | -0.48 -0.78", "O3 | 1.21 0.35 -1.03 | -0.03 0.03 -0.05 | 0.01 0.00 | -1.39 -1.39", "O4 | 0.28 3.38 -0.23 | 0.01 -0.02 -0.01 | 0.00 0.00 | -1.34 -1.35", "O5 | -1.84 0.16 -0.96 | -0.03 0.01 -0.01 | 0.00 0.00 | -1.37 -1.37", "O6 | 0.73 -3.06 -2.79 | -0.01 -0.01 0.00 | 0.00 0.00 | -1.36 -1.36", "Hf1 | 2.33 -0.91 0.07 | -0.15 -0.04 0.05 | 0.01 0.00 | 2.68 2.70", "O7 | -1.31 0.30 -3.66 | 0.00 0.00 0.00 | 0.00 0.00 | -1.39 -1.40", "O8 | 2.95 0.20 1.70 | -0.02 -0.02 0.01 | 0.00 0.00 | -1.42 -1.42", "O9 | -0.07 2.32 2.56 | 0.01 0.01 -0.01 | 0.00 0.00 | -1.36 -1.36", "Hf2 | 1.62 1.35 2.92 | 0.00 0.00 0.01 | 0.00 0.00 | 2.71 2.71", "O10 | -2.09 2.79 -1.19 | 0.01 0.00 0.00 | 0.00 0.00 | -1.39 -1.40", "O11 | 0.38 -0.24 3.38 | -0.01 0.06 0.08 | 0.02 0.00 | -1.36 -1.35", "Hf3 | -1.37 -1.36 3.15 | 0.06 0.02 -0.04 | 0.00 0.00 | 2.77 2.77", "Hf4 | -1.08 -3.65 0.61 | 0.06 0.07 -0.03 | 0.00 0.00 | 2.75 2.76", "O12 | -4.03 -0.24 -1.79 | -0.02 0.01 0.00 | 0.00 0.00 | -1.35 -1.35"]}, "curves_in_HSE06": {"columns": "x | Q in u½Å | the cell's energy in eV above its own minimum, of La_Hf–Sr_Hf(0) | of La_Hf–Sr_Hf(-1). Brackets mark a point that the curve leaves out, as one charge's electrons are changing their state there or before it, and a dash one that wasn't obtained.", "points": ["-1.44 | -4.87 | 2.610 | 6.902", "-1.07 | -3.63 | 1.411 | 4.954", "-0.72 | -2.44 | 0.613 | 3.376", "-0.37 | -1.25 | 0.156 | 2.122", "0.00 | 0.00 | 0.000 | 1.119", "0.25 | 0.85 | 0.065 | 0.625", "0.50 | 1.69 | 0.247 | 0.276", "0.75 | 2.54 | 0.509 | 0.069", "1.00 | 3.39 | (0.744) | 0.000", "1.36 | 4.60 | (0.905) | 0.137", "1.75 | 5.92 | – | 0.595", "2.15 | 7.30 | – | 1.391", "2.59 | 8.78 | – | 2.579"]}, "host_crystal": {"primitive_cell_Å": ["5.1136 0.0000 -0.0068", "0.0000 5.1816 0.0000", "-0.8647 0.0000 5.2237"], "supercell_matrix": [[-1, 2, -1], [1, 2, 1], [2, -1, -1]], "nearest_image_Å": 12.4, "means_over_directions_in_r²SCAN": {"optical_permittivity": 4.55, "static_permittivity": 17.6, "mean_longitudinal_optical_phonon_meV": 83}, "masses_of_one_band_and_valley_in_HSE06": {"electron": {"density_of_states": 1.6, "harmonic_mean": 1.3}, "hole": {"density_of_states": 3.1, "harmonic_mean": 2.7}}}, "notes_on_the_results": {"notes_with_values_in_HSE06_unless_they_name_another_method": ["The search for starts, in HSE06 or r²SCAN, met a state well under its own lowest La_Hf–Sr_Hf(0), at this charge or another, in which the host had rearranged further or another defect had formed. That state wasn't taken as a start."]}, "run_times": ["HSE06 relaxation and search for lower electronic states in our DFT code, 3 runs (144 atoms): 39 to 43 s each on one H100.", "HSE06 in our DFT code: both charges' relaxations, the points of both curves, and the searches for lower electronic states (144 atoms): 241 s on one H100.", "HSE06 relaxation of the perfect supercell, and band edges in the primitive cell, in our DFT code (144 atoms): 19 s on one H200.", "HSE06 electron–phonon couplings with the band edges in our DFT code (144 atoms): 170 s on one H100.", "DD-r²SCAN in our DFT code: both charges' relaxations, the points of both curves, and the searches for lower electronic states (144 atoms): 278 s on one H100.", "DD-r²SCAN relaxation of the perfect supercell, and band edges in the primitive cell, in our DFT code (144 atoms): 17 s on one H200.", "HISS in our DFT code: both charges' relaxations, the points of both curves, and the searches for lower electronic states (144 atoms): 339 s on one H100.", "HISS relaxation of the perfect supercell, and band edges in the primitive cell, in our DFT code (144 atoms): 49 s on one H200.", "r²SCAN in our DFT code: both charges' relaxations, the points of both curves, and the searches for lower electronic states (144 atoms): 1,097 s on 32 vCPUs (Intel Xeon 6975P-C).", "r²SCAN relaxation of the perfect supercell, and band edges in the primitive cell, in our DFT code (144 atoms): 20 s on 32 vCPUs (AMD EPYC)."]}